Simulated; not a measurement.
{"formula": "Y2In", "space_group": "P-62m", "property": "magnetic ground state among collinear orders", "method": {"name": "r²SCAN", "program": "dft", "known_error": "On metals with no moment on V to Ni or in an f shell in our tests, it told rightly whether a magnet has a net moment or is an antiferromagnet in 4 of 7, gave moments to 7 of 18 that have no magnetic order, and made weak magnets' moments several times too large. Its competing phases and elements may have used any of our builds. Put on one zero, their energies agreed within 0.13 meV per atom in nine of ten, but about one magnetic run in fifty ended in another state."}, "notes": ["The moments are spins alone, and a site's is that within a sphere whose radius is about 0.4 of its atom's shortest bond.", "A label such as Y1 counts that element's sites, in the structure's order.", "The polarisation is averaged over about 0.1 eV.", "r²SCAN can give a metal moments that are too large, or that the real one lacks, and can choose the wrong order."], "caution": "Some of these results are doubtful; see the notes after them.", "structure": {"cell": {"a": 8.639, "c": 4.121}, "sites": [["Y", "3f", 0.3972, 0, 0], ["Y", "3g", 0.7335, 0, 0.5], ["In", "1a", 0, 0, 0], ["In", "2d", "1/3", "2/3", 0.5]], "relaxed_in": "r²SCAN", "starting_structure": "a calculated one from the Alexandria database"}, "values": {"magnetic_order": "ferromagnetic", "kind_of_order_is_decided_in_this_method": true, "net_moment_μB_per_formula_unit": 1.5, "magnetisation_T": 0.2, "site_moments_μB": {"Y1": 0.37, "Y2": 0.31, "In2": -0.08}, "spin_polarisation_at_fermi_level_percent": 47, "list_of_orders": [{"order": "parallel spins", "energy_meV_per_magnetic_atom": 0}, {"order": "another order (0.3 μB on only 1/3 of the Y)", "energy_meV_per_magnetic_atom": 26}, {"order": "parallel spins (0.3 μB on only 1/6 of the Y)", "energy_meV_per_magnetic_atom": 53}, {"order": "no moments", "energy_meV_per_magnetic_atom": 83}]}, "ground_state": {"method": "r²SCAN", "program": "dft", "energy_above_hull_meV_per_atom": 11}, "notes_on_the_results": {"notes": ["By their coarse meshes of k-points, the list's energies can be several meV off.", "The crystal lies 11 meV per atom above another structure of this formula, a measured one (COD 1539401) in space group P6_3/mmc.", "This is the lowest state found from 12 collinear starts. The list's distances and energies, per Y, are from rougher runs with fewer k-points, on the structure to which parallel spins first relaxed. With the two compared states relaxed and with the full k-points, the best other state lies 17.7 meV per Y higher.", "The best other state, which lay at +26 meV per Y in the rougher runs, has relaxed into a structure that differs from the ground state's by a strain of up to 4.8% and shifts of up to 0.10 Å. A start with parallel spins that is relaxed from there reaches no clearly lower form."]}}